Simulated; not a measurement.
{"formula": "C14H13NOS", "space_group": "P2_1", "property": "band gap", "method": {"name": "HSE06, without phonons or spin–orbit coupling, but for the values that name the coupling", "program": "dft", "known_error": ""}, "notes": ["HSE06's band edges were sought on its k-mesh, at points where the ground state's bands lie at or near their edges, and where its own levels pointed to a narrower gap. So a place that symmetry doesn't fix is usually taken from those bands, and is only rough.", "Coordinates of k are in the reciprocal axes of the conventional cell."], "structure": {"cell": {"a": 5.752, "b": 12.678, "c": 7.904, "beta": 91.78}, "sites": [["C", "2a", 0.0279, 0, 0.2018], ["C", "2a", 0.072, 0.151, 0.0083], ["C", "2a", 0.052, 0.4116, 0.7016], ["C", "2a", 0.1907, 0.7711, 0.6786], ["C", "2a", 0.2429, 0.0483, 0.2191], ["C", "2a", 0.2335, 0.8533, 0.7923], ["C", "2a", 0.2675, 0.1351, 0.1091], ["C", "2a", 0.3197, 0.2841, 0.6151], ["C", "2a", 0.3471, 0.7528, 0.552], ["C", "2a", 0.3455, 0.6675, 0.4206], ["C", "2a", 0.4328, 0.9149, 0.7806], ["C", "2a", 0.4107, 0.3971, 0.348], ["C", "2a", 0.458, 0.3172, 0.4637], ["C", "2a", 0.4932, 0.2103, 0.7134], ["H", "2a", 0.0373, 0.2128, 0.9169], ["H", "2a", 0.0749, 0.8809, 0.3923], ["H", "2a", 0.0367, 0.7226, 0.6894], ["H", "2a", 0.1128, 0.8685, 0.8921], ["H", "2a", 0.1659, 0.2386, 0.5724], ["H", "2a", 0.1735, 0.6489, 0.3656], ["H", "2a", 0.2549, 0.4448, 0.3563], ["H", "2a", 0.377, 0.0198, 0.3069], ["H", "2a", 0.4213, 0.1841, 0.1039], ["H", "2a", 0.4012, 0.1475, 0.7785], ["H", "2a", 0.4662, 0.8307, 0.1401], ["H", "2a", 0.4657, 0.977, 0.8723], ["H", "2a", 0.416, 0.5944, 0.4751], ["O", "2a", 0.3709, 0.7699, 0.1681], ["N", "2a", 0.2554, 0.3717, 0.722], ["S", "2a", 0.142, 0.5619, 0.9524]], "relaxed_in": "r²SCAN+rVV10", "starting_structure": "a measured one from the Crystallography Open Database"}, "values": {"band_gap_eV": 3.98, "gap_type": "indirect, but nearly direct", "valence_top_at": "near k = (0.34, 0, −0.01)", "conduction_bottom_at": "zone-boundary point k = (0.5, 0, −0.5)", "least_direct_gap_eV": 3.99, "least_direct_gap_at": "zone-boundary point k = (0.5, 0, 0)", "band_gap_with_spin_orbit_eV": 3.98}, "ground_state": {"method": "r²SCAN+rVV10", "program": "dft", "energy_above_hull_meV_per_atom": 205, "band_gap_eV": 3.18, "magnetic_order": "none"}, "notes_on_the_results": {"notes": ["Spin–orbit coupling doesn't change the gap in r²SCAN on this structure, and so is taken not to change HSE06's.", "The remaining notes are on the crystal's structure and ground state.", "Its volume ends 9% smaller than in the measured structure from which it began. The calculation leaves out thermal and zero-point expansion."]}, "run_times": {"this_property": ["HSE06 single point with band energies (60 atoms, 12 k-points, bands at 8 k-points): 1.8 min on 16 vCPUs (Intel Xeon).", "r²SCAN single point, 2 runs (60 atoms): 20 s (16 k-points) and 26 s (84 k-points) on 16 vCPUs (Intel Xeon).", "r²SCAN single point with band energies, 2 runs (60 atoms, 16 k-points): 23 s (bands at 31 k-points) and 57 s (bands at 76 k-points) on 16 vCPUs (Intel Xeon).", "r²SCAN+SOC single point with band energies (60 atoms, 16 k-points, with a search for the band edges over many further k-points): 3.4 min on 16 vCPUs (Intel Xeon).", "Together these used 1.9 vCPU-hours.", "Of these, the runs added for a study of the band edges with spin–orbit coupling (methods run: r²SCAN, r²SCAN+SOC) used 88 vCPU-minutes.", "A calculation may also rest on runs that weren't added for it."]}}